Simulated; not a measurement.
{"fragment": "Al(C2H5)Cl", "formula": "AlC2H5Cl", "face": "IrAl(110)", "about": "Part of a network of reactions for the thermal atomic layer deposition of IrAl on itself. The slab was cut from the crystal at rev-vdW-DF2's lattice (a = 3.006 Å), and is 6.5 Å thick, with its lowest 50% of atoms held and Al and Ir outermost. In rev-vdW-DF2 it had the lowest surface energy, by only 1 to 3%, of 8 endings of 5 low-index faces that aren't polar, each in its smallest cell, at chemical potentials midway between those of the film's equilibria with its two neighbouring solids. In rev-vdW-DF2's tests of this slab with Cl, CO and an adatom, a finer k-mesh than the energies' moved an energy of adsorption by up to 0.04 eV (2.2%), a wider cell (where the site was the same) by 0.02 eV (1.0%), and more held layers by 0.08 eV (4.1%), where the percentages are of those energies' mean size.", "method": "Plane-wave PAW DFT. rev-vdW-DF2 made the structures and vibrations, from starts that learned potentials proposed, and r²SCAN+rVV10, optB88-vdW and RPBE are single points on those structures. optB88-vdW is close kin to rev-vdW-DF2, so their agreement shows little, and RPBE has no dispersion, so it binds large fragments too weakly. A star marks what is adsorbed. Each fragment is alone in its cell on a clean face, where a film that grows is crowded and rough. Energies are electronic, with no zero-point energy unless they say so. The slab is Al32Ir32, with its lowest 32 atoms held, in a cell of 1.02 nm² by 25 Å, with a dipole correction. Its k-mesh is 2×2 shifted for structures and 3×3 for energies, which are extrapolated from a Gaussian smearing of 0.2 eV. Each energy had a search for lower electronic states. rev-vdW-DF2's also tested for a magnet, and the other methods have spin only where it found one. Free molecules and solids were relaxed in rev-vdW-DF2 too, in cells and meshes of their own, and each method has one cutoff for them and the slab. Atoms count as bonded within 1.22 times the sum of their covalent radii plus 0.1 Å, and hollows of different stacking aren't told apart. Wavenumbers are with the slab held still, so by the reduced mass the stretch of a bond to one of its atoms is too low, by up to about half where that atom is much the lighter.", "search": "The learned potential PET-MAD relaxed 112 starts, which were made by docking it at random sites. It then tried 64 changes to the lowest. Another learned potential relaxed 144 more starts. DFT relaxed 5 of the proposed structures.", "known_errors": ["Against 9 binding energies of H, O and small molecules on Ru, Rh and Ir, derived from measurements, the mean absolute error was 0.33 eV (29% of the mean size) in rev-vdW-DF2, 0.49 (43%) in r²SCAN+rVV10, 0.33 (29%) in optB88-vdW and 0.29 (25%) in RPBE. In rev-vdW-DF2, all of them were too strong. RPBE's error is mostly that of NH₃ and two alkanes, which it binds too weakly or not at all. In rev-vdW-DF2, 7 differences between them of over 0.2 eV (0.61 on average) were 25% off, and 100% had the right sign. So rev-vdW-DF2 missed our pass mark (0.2 eV and 25%, with differences under 50% off and 85% right in sign). Trends between faces are barely tested. No measured case had a halogen, a precursor or a large ligand, or was on Mo or a compound.", "In all 26 whole reactions that were checked against tabulated enthalpies (of metal halides, carbonyls and RuO₄), all four methods put the way from the gaseous precursor to the film too far uphill, by a mean 1.6 to 1.9 eV a molecule (47% to 57% of the mean size). Their spread doesn't show this error, and how it's shared among the steps is unknown.", "A random 75 early fragments were searched again, about three times as hard and from another seed. In rev-vdW-DF2 that found a state over 0.1 eV lower (3% of a mean formation energy) in 6 of them, by at most 0.8 eV. The larger ones among them had had about 50 to 65 starts on PET-MAD, where later ones have 112."], "first_starts_that_became_something_else_on_PET-MAD": {"Al(C2H5)* + Cl*": 13, "AlCl* + C2H5*": 1, "Al* + C2H5* + Cl*": 1}, "formation_energy_eV": {"reaction": "Al(solid) + 2 CH4(g) + HCl(g) → Al(C2H5)Cl* + 2 H2(g)", "rev-vdW-DF2": -1.71, "r²SCAN+rVV10": -1.76, "optB88-vdW": -1.9, "RPBE": -0.75, "range": "1.15 eV, 75% of their mean size (0.19 eV without RPBE)", "signs": "agree"}, "in_rev-vdW-DF2": {"bonded": "Al to 2 Al and 2 Ir; Cl to 1 Al", "bonds_to_the_slab_Å": {"Al1–Ir(s)": [2.56, 2.57], "Al1–Al(s)": [2.83, 2.98], "Cl9–Al(s)": [2.47]}, "own_bonds_Å": {"Al1–C2": 1.97, "C2–H3": 1.11, "C2–H4": 1.1, "C2–C5": 1.53, "C5–H6": 1.1, "C5–H7": 1.1, "C5–H8": 1.1, "Al1–Cl9": 2.29}, "bader_charge_e": 0.54, "bader_charges_e": {"Al1": 2.07, "C2": -0.66, "H3": -0.0, "H4": -0.0, "C5": 0.02, "H6": -0.02, "H7": -0.02, "H8": -0.0, "Cl9": -0.85}, "work_function_eV": {"clean": 5.22, "with_it": 5.16}, "d_band_centre_of_the_bonded_atoms_when_clean_eV": -1.69, "largest_move_of_a_slab_atom_Å": 0.17, "wavenumbers_cm-1": "48 66 75 85 105 133 154 220 229 259 358 572 589 894 929 994 1152 1208 1363 1386 1433 1449 2903 2906 2941 2966 2966", "poses_and_their_eV_above_it_on_the_structures_mesh": [["Al to 2 Al and 2 Ir; Cl to 1 Al", 0.0], ["Al to 1 Ir; Cl to 1 Ir", 0.22], ["Al to 1 Ir; Cl to 1 Ir", 0.28]], "structure_Å": "Al1 0.00 0.00 1.92; C2 0.88 -0.62 3.58; H3 0.09 -1.14 4.15; H4 1.10 0.30 4.15; C5 2.13 -1.49 3.45; H6 2.94 -0.98 2.91; H7 1.93 -2.43 2.90; H8 2.53 -1.78 4.43; Cl9 -1.79 1.26 2.62; Al(s) -1.81 1.27 0.15; Al(s) 1.79 -1.27 -0.10; Ir(s) 0.87 1.21 -0.17; Ir(s) -0.86 -1.23 -0.17"}, "run_times": ["a search for a fragment's poses with the learned potential PET-MAD (73 atoms): 405 s on 16 vCPUs (AMD EPYC).", "relaxations with a learned potential, and not DFT (73 atoms): 27 s on one shared H100.", "rev-vdW-DF2 relaxation of a slab, 6 runs (64 to 73 atoms): 18 to 305 s each on 16 vCPUs (AMD EPYC, Intel Xeon).", "rev-vdW-DF2 single point on a slab, with a search for lower electronic states, 3 runs (64 to 73 atoms): 13 to 191 s each on 16 vCPUs (AMD EPYC).", "r²SCAN+rVV10 single point on a slab, with a search for lower electronic states, 2 runs (64 to 73 atoms): 79 to 207 s each on 16 vCPUs (AMD EPYC, Intel Xeon).", "optB88-vdW single point on a slab, with a search for lower electronic states, 2 runs (64 to 73 atoms): 30 to 50 s each on 16 vCPUs (AMD EPYC, Intel Xeon).", "RPBE single point on a slab, with a search for lower electronic states, 2 runs (64 to 73 atoms): 19 to 67 s each on 16 vCPUs (AMD EPYC, Intel Xeon).", "rev-vdW-DF2 force constants of an adsorbate by finite differences in the DFT code, 2 runs (73 atoms): 272 to 349 s each on 16 vCPUs (AMD EPYC)."]}